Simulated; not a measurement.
{"formula": "MoMnFe4", "space_group": "F-43m", "property": "magnetic ground state among collinear orders", "method": {"name": "r²SCAN", "program": "dft", "known_error": "On metals of V to Ni other than oxides and halides in our tests, it told rightly whether a magnet has a net moment or is an antiferromagnet in 82 of 96, made strong magnets' net moments 14% too large on average, and gave moments to 13 of 22 that have no magnetic order. Its competing phases and elements may have used any of our builds. Put on one zero, their energies agreed within 0.13 meV per atom in nine of ten, but about one magnetic run in fifty ended in another state."}, "notes": ["The moments are spins alone, and a site's is that within a sphere whose radius is about 0.4 of its atom's shortest bond.", "The polarisation is averaged over about 0.1 eV.", "Moments that are too large can reverse the polarisation's sign, as they do in iron.", "r²SCAN puts the magnetic metals Cr, Fe and Co too low in energy beside many of their compounds, so one that has been made can seem unstable, most of all where that element is among its competing phases.", "In our tests r²SCAN made most magnetic metals' net moments too large, a few by over half. A weak moment can be several times too large, and even a large one may not be real."], "caution": "Some of these results are doubtful; see the notes after them.", "values": {"magnetic_order": "ferrimagnetic", "kind_of_order_is_decided_in_this_method": true, "net_moment_μB_per_formula_unit": 12.13, "magnetisation_T": 1.84, "site_moments_μB": {"Mo": -1.08, "Mn": 3.65, "Fe": 2.55}, "spin_polarisation_at_fermi_level_percent": 3, "list_of_orders": [{"order": "parallel spins on Mn and Fe with Mo opposed", "energy_meV_per_magnetic_atom": 0}, {"order": "spins opposed in 1/4 of the Fe–Fe pairs at 2.38 Å and 1/4 of the Fe–Mn pairs at 2.80 Å", "energy_meV_per_magnetic_atom": 87}, {"order": "Fe opposed to Mn (spins opposed in none of the Fe–Fe pairs at 2.38 Å and all of the Fe–Mn pairs at 2.80 Å)", "energy_meV_per_magnetic_atom": 147}]}, "structure": {"cell": {"a": 6.744}, "sites": [["Mo", "4a", 0, 0, 0], ["Mn", "4c", 0.25, 0.25, 0.25], ["Fe", "16e", 0.6247, 0.6247, 0.6247]], "relaxed_in": "r²SCAN", "starting_structure": "a calculated one from the Alexandria database"}, "ground_state": {"method": "r²SCAN", "program": "dft", "energy_above_hull_meV_per_atom": 83}, "notes_on_the_results": {"notes": ["By their coarse meshes of k-points, the list's energies can be several meV off.", "This is the lowest state found from 11 collinear starts. The list's distances and energies, per Mn or Fe atom, are from rougher runs with fewer k-points, on the structure relaxed from parallel spins. With the two compared states relaxed and with the full k-points, the best other state whose large spins aren't parallel lies 85 meV per Mn or Fe atom higher. The list leaves out further states, from +165 up."]}}